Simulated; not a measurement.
{"formula": "TlAtBr2", "space_group": "R-3m", "property": "spin–orbit splittings at the band edges", "method": {"name": "r²SCAN with spin–orbit coupling", "program": "dft", "known_error": "In our tests on 11 semiconductors with no atom heavier than tellurium, r²SCAN's split-off energies were typically 5% under the measured ones (in Carrier and Wei, arXiv:cond-mat/0403409), while its gaps are usually too narrow, and its spin splittings have had only one test against measurement (Sakano et al., arXiv:1205.3005)."}, "notes": ["The bands, and so the gap, were made self-consistent with spin–orbit coupling, with no atom moved.", "The crystal has an inversion, which with time reversal keeps every level twofold, so no band's spins are split.", "Coordinates of k are in the reciprocal axes of the conventional cell.", "The remaining notes are on the crystal's structure and ground state.", "Nearly all the compounds of At from which the hull is built are copies of like elements' compounds, so a missing competing phase is likelier than usual.", "Spin–orbit coupling, left out unless a result names it, is strong in At. In our r²SCAN tests it raised four astatides' formation energies by 0.2 eV per At atom, lowered KAtF₄'s by as much, and narrowed the astatides' gaps by up to 0.9 eV.", "Without spin–orbit coupling, the gap in r²SCAN+rVV10 of a halide of Tl or Pb is typically about 10% too narrow.", "With spin–orbit coupling a gap in r²SCAN+rVV10 is usually too narrow, so it needn't be nearer the real one than the gap without."], "caution": "The crystal's structure or ground state is in some doubt; see the notes after the results.", "values": {"r²SCAN_gap_without_the_coupling_eV": 1.52, "r²SCAN_gap_with_the_coupling_eV": 1.0, "valence_top_at": "zone-boundary point k = (0, 0, 1.5)", "conduction_bottom_at": "zone-boundary point k = (0, 0.5, 1)", "valence_spin_splitting_meV": 0, "valence_spin_splitting_coefficient_α_eV_Å": 0, "conduction_spin_splitting_meV": 0, "conduction_spin_splitting_coefficient_α_eV_Å": 0}, "structure": {"cell": {"a": 4.795, "c": 27.172}, "sites": [["Tl", "3a", 0, 0, 0], ["At", "3b", 0, 0, 0.5], ["Br", "6c", 0, 0, 0.3974]], "relaxed_in": "r²SCAN+rVV10", "starting_structure": "a guess, made by putting other elements into another crystal's structure, with its cell estimated from like compounds, by learned potentials and a fit to DFT's volumes"}, "ground_state": {"method": "r²SCAN+rVV10", "program": "dft", "energy_above_hull_meV_per_atom": 86, "magnetic_order": "none"}, "notes_on_the_results": {"notes": ["Without the coupling, neither edge is a threefold level that lies clear of the other bands, so no split-off energy is given.", "The remaining notes are on the crystal's structure and ground state.", "The crystal's relaxation moved far from the starting structure."]}, "run_times": {"this_property": ["r²SCAN single point, 2 runs (4 atoms): 6 s (50 k-points) and 6 s (256 k-points) on 4 vCPUs (Intel Xeon).", "r²SCAN single point with band energies, 2 runs (4 atoms, 50 k-points): 9 s (bands at 26 k-points) and 13 s (bands at 56 k-points) on 4 vCPUs (Intel Xeon).", "r²SCAN+SOC single point with band energies (4 atoms, 50 k-points, with a search for the band edges over many further k-points): 36 s on 16 vCPUs (Intel Xeon).", "Together these used 12 vCPU-minutes."]}}